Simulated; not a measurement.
{"formula": "Zr2Al", "space_group": "P6_3/mmc", "property": "dilute substitutional solute", "of": {"solute": "Si"}, "method": {"name": "r²SCAN supercell, relaxed in a fixed cell and corrected for its strain", "program": "dft", "known_error": "In pure non-magnetic metals, plain r²SCAN missed 22 measured heats of solution by 0.13 eV on average and up to 0.5, 32 changes of volume by 0.6 Å³ and up to 3.8, with transition metals' the worst, and 18 bindings with a vacancy by 0.07 eV and up to 0.2, and all three heats at saturation were 0.3 to 0.7 eV too high; no compound was checked."}, "notes": ["One atom of Si took the place of one of Al or Zr in a supercell of 48 atoms that repeats every 9.8 Å, and the atoms were relaxed in the fixed cell. Each of three unlike sites was calculated.", "An element's sites are numbered in the order in which the structure lists them."], "caution": "The crystal's structure or ground state is in some doubt; see the notes after the results.", "values": {"replaces": "Al", "heat_of_solution_from_its_element_eV": -1.88, "chemical_potential_of_the_replaced_atom_for_that_heat_from_its_element_eV": -1.16, "heat_of_solution_at_saturation_eV": 0.55, "change_of_volume_Å3_per_solute_atom": -5.2, "strongest_binding_with_a_neighbouring_vacancy_that_is_not_rare_at_that_chemical_potential_eV": 0.23, "that_vacancy_is_of": "Zr"}, "structure": {"cell": {"a": 4.899, "c": 5.937}, "sites": [["Zr", "2a", 0, 0, 0], ["Zr", "2c", "1/3", "2/3", 0.25], ["Al", "2d", "1/3", "2/3", 0.75]], "relaxed_in": "r²SCAN", "starting_structure": "a calculated one from the Materials Project"}, "ground_state": {"method": "r²SCAN", "program": "dft", "energy_above_hull_meV_per_atom": 11, "magnetic_order": "none"}, "notes_on_the_results": {"notes": ["Its heat of solution on Al is −1.88 eV, counted from Si (space group Fd-3m), so dissolving it gives off heat. That is for the growth of the host that favours the solute most, with a chemical potential, counted from the element at 0 K, of −1.16 eV for Al, in equilibrium with solid Zr₄Al₃ from the Materials Project and solid Zr₃Al from the Materials Project. The heat would be −0.06 eV on Zr1 and 0.99 eV on Zr2, in the growth that favours each. At saturation the heat on Al is 0.55 eV, with chemical potentials, counted from the elements at 0 K, of −2.43 eV for Si and −1.16 eV for Al, in equilibrium with solid Zr₄Al₃ from the Materials Project, solid Zr₃Al from the Materials Project and solid Zr₂Si from the Materials Project. The higher the heat at saturation, the less dissolves.", "With the Si on Al, relaxing moves the nearest atoms: 11 Zr by 0.03 Å inwards on average. The Si stays on the site, and as nearest neighbours has 11 Zr at 2.78 to 3.19 Å. By the cell's stress and the host's bulk modulus, each atom of Si would shrink the crystal by 5.2 Å³, or 25% of a mean atom's volume. This state has no moments, and no run started with one on the solute.", "On Zr1 the Si would change the volume by −9.4 Å³, and has 8 Zr at 2.94 to 3.06 Å and 6 Al at 3.30 Å. On Zr2 it would change the volume by −7.8 Å³, and has 5 Al at 2.76 to 2.99 Å and 6 Zr at 3.01 Å.", "Its binding energy with a vacancy of Zr1 at 3.19 Å is 0.23 eV, so they attract. There the Si, which is on Al, moves 0.09 Å away from the empty site. With other neighbours it is 0.01 eV for Al at 4.10 Å, −0.01 eV for Zr2 at 2.83 Å and −0.01 eV for Zr2 at 2.97 Å. Each is counted from the solute and the vacancy in cells of their own, with every cell corrected for its strain. A lone vacancy takes 2.03 eV on Al, 2.16 eV on Zr1 and 2.68 eV on Zr2, in the growth for which the heat of solution is given. A kind that takes over 0.3 eV more than the cheapest is rare, and its binding doesn't count.", "No site between the atoms was calculated. Each cell was relaxed again after the Si, or a lone vacancy's neighbour, had been pushed 0.3 Å off its place, so that no symmetry could hold it. That gained no more than 0.02 eV. A lower form may still have been missed. Zero-point motion and the entropy of vibrations are left out.", "The remaining notes are on the crystal's structure and ground state.", "Learned potentials relaxed some other structures of this formula and put them higher, and DFT didn't calculate them, so one may still be lower."]}, "run_times": {"this_property": ["Choice of a supercell: 2 s on 16 vCPUs (Intel Xeon).", "r²SCAN single point, 3 runs (6 atoms, 1,440 k-points): 17 to 18 s each on 4 vCPUs, summing to 52 s.", "r²SCAN single point, 20 runs: from 16 s (48 atoms, 3×3×3 k-mesh, spin-polarised) to 3.3 min (47 atoms, 180 k-points) on 16 vCPUs, summing to 24 min.", "r²SCAN relaxation in a fixed cell, 30 runs (3×3×3 k-mesh): from 15 s (48 atoms, 4 steps) to 2.5 min (47 atoms, 5 steps) on 16 vCPUs, summing to 27 min.", "Together these used 14 vCPU-hours.", "Its runs, timed or not, include those on the perfect crystal, but not any shared ones behind its elements' energies and its competing phases."]}}